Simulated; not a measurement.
{"material": "amorphous H₄₀N₃₀Si₃₀ at 2.188 g/cm³", "nominal_atomic_percent": {"H": 40.0, "N": 30.0, "Si": 30.0}, "how_its_cells_were_made": "Learned potentials (NEPs) cooled 6 melts of about 140 atoms (starting temperature 3500 to 4000 K) at 8 to 31 K/ps, at the stated density. Of several coolings of each, the amorphous one of lowest energy was annealed by the learned potential PET-MAD. The amorphous ones were 6 from the NEP fitted to PBEsol. VASP, in r²SCAN+rVV10 without spin, then relaxed each glass's atoms at 0 K. Springs hindered gas molecules from forming while it was hot. The density is an input. So fast a quench leaves far more dangling bonds than a real film has, and the composition may really crystallise or unmix.", "remarks": ["Some of these results are doubtful; see the notes after them."], "cell": "Number 4 of 6. One cell's values scatter about the glass's.", "atoms_in_the_cell": {"H": 56, "N": 42, "Si": 42}, "structure": {"method": "A learned potential's quench, last relaxed in r²SCAN+rVV10 by our DFT code.", "cubic_cell_side_angstrom": 11.146, "positions_angstrom": {"H": [[6.05, 7.42, 4.84], [2.76, 10.51, 0.74], [1.58, 2.72, 0.54], [4.93, 0.87, 9.92], [5.91, 7.12, 1.71], [1.29, 9.19, 6.9], [10.83, 4.85, 1.55], [9.53, 1.8, 4.76], [3.06, 3.98, 1.48], [0.37, 1.5, 2.16], [10.33, 2.99, 9.27], [4.58, 7.03, 2.97], [2.75, 11.0, 7.47], [10.82, 0.21, 5.8], [2.2, 6.94, 5.03], [0.55, 10.07, 8.99], [4.86, 5.46, 1.25], [3.19, 7.09, 0.82], [0.36, 6.68, 6.38], [9.98, 8.1, 6.91], [8.06, 0.46, 6.32], [2.46, 5.36, 3.47], [2.01, 0.45, 5.36], [2.16, 6.0, 10.26], [0.57, 0.92, 0.01], [5.22, 5.45, 9.86], [4.85, 8.33, 6.82], [0.58, 0.23, 2.99], [7.44, 2.04, 2.85], [9.89, 10.67, 7.52], [1.99, 8.42, 10.27], [3.52, 2.57, 4.87], [4.24, 9.77, 8.61], [7.49, 6.45, 8.98], [3.66, 4.95, 8.35], [6.32, 5.92, 5.97], [4.05, 5.36, 4.36], [3.95, 6.2, 6.58], [0.77, 2.3, 4.87], [2.59, 0.62, 9.74], [9.35, 0.86, 2.31], [8.87, 8.57, 9.01], [3.79, 7.45, 9.12], [0.12, 5.33, 10.53], [2.74, 0.66, 2.65], [0.77, 6.86, 8.71], [3.84, 10.5, 5.66], [1.91, 9.25, 2.93], [11.06, 9.91, 3.15], [10.38, 3.46, 0.42], [4.0, 8.42, 4.84], [2.92, 3.64, 10.22], [8.81, 11.07, 4.81], [10.31, 8.53, 10.43], [8.77, 2.62, 8.95], [2.49, 4.4, 5.92]], "N": [[8.67, 8.51, 4.6], [7.58, 4.28, 10.16], [9.52, 0.25, 1.52], [5.49, 1.01, 6.84], [2.36, 8.33, 2.81], [7.44, 4.2, 4.38], [7.64, 9.82, 0.1], [5.22, 0.43, 1.21], [9.09, 5.95, 5.72], [9.63, 0.3, 9.95], [6.72, 7.17, 1.09], [9.45, 8.6, 1.82], [9.72, 2.7, 0.36], [7.6, 4.21, 1.58], [7.3, 10.63, 8.63], [5.27, 0.87, 4.0], [5.83, 3.04, 8.66], [0.58, 7.25, 0.99], [7.45, 8.12, 6.96], [1.65, 5.55, 2.89], [11.12, 7.53, 3.83], [2.87, 1.67, 2.64], [4.61, 9.69, 2.64], [0.67, 10.5, 3.48], [6.35, 9.95, 5.34], [1.15, 4.22, 8.4], [6.31, 8.19, 9.44], [0.63, 1.31, 8.15], [4.78, 9.0, 11.14], [10.37, 3.45, 6.67], [7.37, 10.33, 2.84], [9.05, 6.35, 0.08], [7.74, 4.08, 7.12], [3.21, 2.42, 7.89], [8.76, 6.26, 2.92], [1.1, 9.15, 5.91], [9.74, 5.42, 8.54], [5.07, 3.79, 6.17], [10.33, 4.14, 3.96], [7.32, 1.55, 10.88], [5.16, 3.37, 2.88], [5.19, 3.18, 0.1]], "Si": [[10.26, 1.07, 0.21], [8.91, 5.12, 4.19], [3.85, 4.96, 5.77], [3.95, 8.32, 3.37], [9.5, 7.76, 3.31], [4.17, 10.17, 1.03], [4.64, 8.62, 9.45], [10.54, 2.83, 5.07], [4.19, 2.16, 3.63], [8.84, 7.64, 6.1], [4.85, 2.52, 7.36], [7.96, 5.96, 1.41], [5.76, 10.96, 2.73], [6.06, 8.37, 5.97], [6.9, 3.42, 2.96], [0.24, 5.52, 9.08], [6.47, 8.51, 11.13], [8.5, 10.03, 1.57], [1.16, 7.16, 2.62], [0.85, 10.69, 5.19], [1.49, 2.47, 2.0], [7.53, 8.88, 8.48], [10.13, 7.69, 0.48], [0.42, 4.37, 2.74], [8.48, 5.69, 9.71], [0.04, 2.93, 8.1], [7.13, 0.72, 7.42], [5.14, 0.03, 5.49], [5.59, 1.5, 11.09], [7.51, 2.8, 8.24], [0.89, 7.55, 5.32], [2.0, 7.2, 11.12], [8.07, 3.12, 0.22], [4.53, 4.04, 1.43], [5.85, 4.13, 9.95], [7.94, 0.04, 10.15], [10.71, 11.13, 8.65], [9.29, 4.78, 7.01], [7.84, 10.02, 4.46], [2.34, 0.99, 8.32], [6.63, 4.49, 5.9], [2.76, 3.86, 8.77]]}}, "density": {"method": "It's an input.", "g_per_cm3": 2.19}, "pressure": {"method": "The static pressure at that density, in r²SCAN+rVV10 by our DFT code.", "known_error": "It was within 1.5 GPa of VASP's in 19 films. It depends on the quench, and isn't a prediction of a deposited film's stress.", "gpa": 3.6}, "thermal_conductivity": {"method": "Calculated by the harmonic theory of Allen and Feldman, in r²SCAN+rVV10 without spin, by our plane-wave PAW DFT code. That relaxed the cell's atoms again at its volume, to 0.003 eV/Å, and found its force constants by perturbation theory, at 500 eV and the k-point (¼, ¼, ¼). They were interpolated to 4×4×4 wavevectors, with the long-ranged forces of the Born charges. A mode's diffusivity sums its couplings to the others by the heat flux, and we gave that sum's delta function a Gaussian's standard deviation of 1.8 meV, which is four spacings of the lower half of the modes. The modes have Bose–Einstein statistics, and the structure is frozen at every temperature. Anharmonicity, the long free paths of sound waves, any electrons' heat and a film's interfaces are left out.", "known_error": "It failed its check, and can read far too low. For 17 films of silicon nitride, silicon and carbon at room temperature, it gave a median 0.7 of the measured value, and 0.4 to 1.0 for eight in ten. It told them apart no better than one constant does. Hydrogenated silicon came out at a third of the measured value, and a bulk diamond-like carbon at under a tenth. Three carbon films read 0.8 to 1.5 at room temperature, and 0.4 to 0.9 at 100 K.", "at_300_k_w_per_m_k": 0.738, "along_x_y_and_z_at_300_k_w_per_m_k": [0.699, 0.727, 0.787], "by_temperature_w_per_m_k": {"100 K": 0.328, "150 K": 0.474, "200 K": 0.583, "250 K": 0.668, "300 K": 0.738, "400 K": 0.839, "500 K": 0.905, "600 K": 0.948}}, "dielectric_response": {"method": "Perturbation theory in r²SCAN+rVV10 by our DFT code, on a shifted 2×2×2 mesh, with the ions' part from the harmonic modes at Γ. One soft mode can dominate that part in a cell.", "known_error": "These weren't checked against measurements, and defect levels in a quenched cell's gap can inflate them. In 16 cells the electronic constant was a median 7% above that of a method in VASP, and the static one 11%.", "electronic_dielectric_constant": 3.58, "static_dielectric_constant": 6.19, "mean_born_charges_e": {"H": -0.32, "N": -2.29, "Si": 2.72}}, "notes_on_the_results": {"remarks": ["The cells together hold free molecules, which a real film might lose: 1 H4Si."]}, "run_times": ["r²SCAN+rVV10 relaxation, perturbation theory with a field and Allen–Feldman sums in our DFT code (140 atoms): 865 s on 16 vCPUs (AMD EPYC)."]}